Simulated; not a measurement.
{"formula": "CoTe2", "space_group": "Pa-3", "property": "magnetic moments under pressure", "method": {"name": "r²SCAN, from cells of slightly less and more volume with the shape and atoms relaxed, at 0 K", "program": "dft", "known_error": "In our tests of r²SCAN on three strongly magnetic metals, the net moment's fall with pressure was within 12% of the measured one in two of them, but three times too small in YFe₂, and in 29 crystals whose d ln m/d ln V was 1 or more, another meta-GGA found no magnetic order in half, and typically differed by a factor of two in the rest."}, "notes": ["The values leave out spin–orbit coupling.", "The remaining notes are on the crystal's structure and ground state.", "A real form can lie above another if it is made at high pressure or temperature. DFT can also misrank two forms, as r²SCAN puts rutile above anatase, and hcp Co above bcc.", "r²SCAN can give a metal moments that are too large, or that the real one lacks, and can choose the wrong order."], "structure": {"cell": {"a": 6.376}, "sites": [["Co", "4a", 0, 0, 0], ["Te", "8c", 0.3704, 0.3704, 0.3704]], "relaxed_in": "r²SCAN", "starting_structure": "a calculated one from the Materials Project"}, "values": {"log_moment_slope_with_log_volume": 1.51, "hydrostatic_bulk_modulus_GPa": 69.9}, "ground_state": {"method": "r²SCAN", "program": "dft", "energy_above_hull_meV_per_atom": 22, "magnetic_order": "ferromagnetic"}, "notes_on_the_results": {"notes": ["With 2% less and more volume (steps of 0.02 in ln V), and the shape and atoms relaxed, in the same magnetic order, the pressure changes by +1.47 and −1.32 GPa, which is a bulk modulus of 69.9 GPa.", "The integral of the spin density's size, which is 0.47 μB per atom, changes by −3.04% when squeezed and by +3.02% when stretched, so d ln m/d ln V is 1.51. The net moment changes by −0.010 and +0.007 μB per formula unit.", "The remaining notes are on the crystal's structure and ground state.", "The crystal lies 22 meV per atom above another structure of this formula, a measured one (COD 1011357) in space group Pnnm."]}, "run_times": {"this_property": ["r²SCAN relaxation in a fixed cell, 3 runs (12 atoms, 432 k-points, spin-polarised, 3 steps): 26 to 42 s each on 16 vCPUs (AMD EPYC), summing to 1.7 min."]}}